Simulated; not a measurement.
{"formula": "C5H9CdClN2S3", "space_group": "P-1", "property": "Bader charges", "method": {"name": "r²SCAN+rVV10, with Bader's analysis of the density", "program": "our DFT code", "known_error": "In our tests on over 100 crystals, our DFT code's and VASP's mean charges of an element differed by 0.01 e in the median, and by about 0.3 e at most, in perchlorates, where our DFT code's match a calculation with all the electrons."}, "notes": ["Sites are numbered by element in the order of the structure's list, and are given only where an element's atoms differ by 0.05 e or more.", "A Bader charge is not an oxidation state: in a salt it's usually smaller, and in an alloy it also counts how the atoms share the space.", "Our own script averages the atoms' charges, and gives any maximum of the density on a bond between two like atoms of a non-metal or metalloid to those atoms.", "The remaining notes are on the crystal's structure and ground state.", "The gap in r²SCAN+rVV10 is typically 20 to 30% too narrow, by our tests."], "structure": {"cell": {"a": 7.897, "b": 8.653, "c": 8.982, "alpha": 107.05, "beta": 106.66, "gamma": 95.46}, "sites": [["N", "2i", 0.0865, 0.4947, 0.3494], ["N", "2i", 0.301, 0.8607, 0.3948], ["H", "2i", 0.0351, 0.7001, 0.0993], ["H", "2i", 0.0066, 0.2213, 0.5969], ["H", "2i", 0.0672, 0.1268, 0.9191], ["H", "2i", 0.1215, 0.062, 0.6414], ["H", "2i", 0.1521, 0.3244, 0.0806], ["H", "2i", 0.2237, 0.2134, 0.5746], ["H", "2i", 0.3792, 0.1011, 0.9008], ["H", "2i", 0.5017, 0.2989, 0.0459], ["H", "2i", 0.5108, 0.2378, 0.8404], ["Cd", "2i", 0.3543, 0.6693, 0.522], ["C", "2i", 0.0253, 0.6223, 0.6885], ["C", "2i", 0.0902, 0.2602, 0.9484], ["C", "2i", 0.1366, 0.1891, 0.6431], ["C", "2i", 0.3179, 0.9674, 0.3412], ["C", "2i", 0.4278, 0.2289, 0.9169], ["S", "2i", 0.1835, 0.7846, 0.7473], ["S", "2i", 0.2406, 0.323, 0.8517], ["S", "2i", 0.3327, 0.1139, 0.263], ["Cl", "2i", 0.4953, 0.4811, 0.6899]], "relaxed_in": "r²SCAN+rVV10", "starting_structure": "a measured one from the Crystallography Open Database"}, "values": {"mean_charges_e": {"N": -1.41, "H": 0.11, "Cd": 1.24, "C": 0.12, "S": 0.24, "Cl": -0.68}, "charges_of_unlike_sites_e": {"C1": 0.57, "C2": -0.18, "C3": -0.18, "C4": 0.55, "C5": -0.18, "S1": 0.14, "S2": 0.41, "S3": 0.17}, "mean_basin_volumes_Å3": {"N": 19.4, "H": 5.9, "Cd": 15.8, "C": 11.0, "S": 26.5, "Cl": 29.1}}, "ground_state": {"method": "r²SCAN+rVV10", "program": "our DFT code", "energy_above_hull_meV_per_atom": 226, "magnetic_order": "none"}, "notes_on_the_results": {"notes": ["The remaining notes are on the crystal's structure and ground state.", "Its volume ends 6% smaller than in the measured structure from which it began. The calculation leaves out thermal and zero-point expansion."]}, "run_times": {"this_property": ["Our DFT code, r²SCAN+rVV10 single point with Bader charges (42 atoms, 96 k-points): 38 s on 16 vCPUs (AMD EPYC)."]}}